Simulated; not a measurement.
{"formula": "MgCo2Ge", "space_group": "Fm-3m", "property": "magnetic ground state among collinear orders", "method": {"name": "r²SCAN", "program": "dft", "known_error": "On metals of V to Ni other than oxides and halides in our tests, it told rightly whether a magnet has a net moment or is an antiferromagnet in 82 of 96, made strong magnets' net moments 14% too large on average, and gave moments to 13 of 22 that have no magnetic order. Its competing phases and elements may have used any of our builds. Put on one zero, their energies agreed within 0.13 meV per atom in nine of ten, but about one magnetic run in fifty ended in another state."}, "notes": ["The moments are spins alone, and a site's is that within a sphere whose radius is about 0.4 of its atom's shortest bond.", "r²SCAN puts the magnetic metals Cr, Fe and Co too low in energy beside many of their compounds, so one that has been made can seem unstable, most of all where that element is among its competing phases.", "Plain r²SCAN's moments in the antiferromagnetic metals that we tested were about right where the measured ones are large, but 1 to 2 μB too high where those are about 2 μB or less. Plain r²SCAN also gives moments, small or large, to many metals that have no magnetic order."], "caution": "Some of these results are doubtful; see the notes after them.", "structure": {"cell": {"a": 5.798}, "sites": [["Mg", "4a", 0, 0, 0], ["Co", "8c", 0.25, 0.25, 0.25], ["Ge", "4b", 0.5, 0.5, 0.5]], "relaxed_in": "r²SCAN", "starting_structure": "a calculated one from the Alexandria database"}, "values": {"magnetic_order": "antiferromagnetic", "kind_of_order_is_decided_in_this_method": true, "net_moment_μB_per_formula_unit": 0.0, "site_moments_μB": {"Co": [0.89, -0.89]}, "list_of_orders": [{"order": "the ground state's order (spins opposed in 2/3 of the Co–Co pairs at 2.88 Å)", "energy_meV_per_magnetic_atom": -34}, {"order": "spins opposed in 1/3 of the Co–Co pairs at 2.88 Å (0.7 μB on Co)", "energy_meV_per_magnetic_atom": -32}, {"order": "parallel spins (0.3 μB on Co)", "energy_meV_per_magnetic_atom": 0}, {"order": "spins opposed in half of the Co–Co pairs at 2.88 Å", "energy_meV_per_magnetic_atom": 5.1}]}, "ground_state": {"method": "r²SCAN", "program": "dft", "energy_above_hull_meV_per_atom": 130}, "notes_on_the_results": {"notes": ["By their coarse meshes of k-points, the list's energies can be several meV off.", "Spins are opposed in 2/3 of the Co–Co pairs at 2.90 Å and in 2/3 at 4.10 Å. The spins form alternating (110) layers, 2.1 Å apart.", "This is the lowest state found from eight collinear starts. The list's distances and energies, per Co, are from rougher runs with fewer k-points, on the structure relaxed from parallel spins. With the two compared states relaxed and with the full k-points, this state lies 49 meV per Co below parallel spins. The list leaves out further states, from +6.6 up.", "In its magnetic order, a distortion strains the crystal by up to 2.7%, which is averaged out in the structure that is given."]}}